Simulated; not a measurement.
{"formula": "SrCa2P2", "space_group": "P-3m1", "property": "point defect", "of": {"defect": "Mn on Ca's site"}, "method": {"name": "HSE06 supercell at one k-point, with the atoms held where r²SCAN+rVV10 left them after a search in PBEsol, and corrected for its size", "program": "VASP 6.6.1, with our DFT code for the band gap and the permittivities, and pydefect 0.10.1 for the correction", "known_error": "Twelve levels of V to Ni in five semiconductors, none an oxide or halide, lay 0.2 eV too near the valence band on average and up to 0.75."}, "notes": ["Charges from +5 to −1 were calculated, in a supercell of 50 atoms whose images lie 11.0 Å apart. There, at one mean-value k-point, away from Γ, VASP relaxed 37 defect structures with PBEsol, and then, with r²SCAN+rVV10, the best at each charge that the defect held. A relaxation stops, often at its first step in the second functional, once it is predicted to gain under 4 meV more in the first or 8 meV in the second, and that gain is counted. One that runs out of steps may have up to 50 meV left. The size correction (after Kumagai and Oba) uses a static permittivity of 12.0 to 14.9 by axis.", "Where Mn has a partly filled d or f shell, its levels are less sure, since its structures and spins come from semilocal functionals, and a hybrid too can misplace such a shell.", "Only the nearest neighbours are listed, so longer bonds may be left out.", "The remaining notes are on the crystal's structure and ground state.", "The gap in r²SCAN+rVV10 is typically 20 to 30% too narrow, by our tests."], "structure": {"cell": {"a": 4.689, "c": 7.435}, "sites": [["Sr", "1a", 0, 0, 0], ["Ca", "2d", "1/3", "2/3", 0.3532], ["P", "2d", "1/3", "2/3", 0.7555]], "relaxed_in": "r²SCAN+rVV10", "starting_structure": "a calculated one from the Alexandria database"}, "values": {"host_band_gap_eV": 2.32, "stable_charges": [1, 0], "transition_levels": [{"charges": "+1/0", "above_valence_band_eV": 0.13, "below_conduction_band_eV": 2.19}]}, "ground_state": {"method": "r²SCAN+rVV10", "program": "our DFT code", "energy_above_hull_meV_per_atom": 0, "magnetic_order": "none"}, "notes_on_the_results": {"notes": ["VASP then ran HSE06 on six of the defect's structures and on the perfect cell, with the atoms held. Those are the states that were stable in r²SCAN or might become so, with any other spin that lay lowest in PBEsol but that neither of the two could hold, and the hybrid hasn't tested any other charge. The valence-band top is the perfect cell's highest level, moved by r²SCAN's step from its k-point to the true top, and the gap of 2.3 eV is HSE06's by our DFT code.", "As the Fermi level rises through the gap, the defect's charge goes from +1 to 0. (+1/0) lies 0.13 eV above the valence-band top and 2.19 eV below the conduction-band bottom. No negative state was found to be stable in the gap (though the crossing (0/−1) lies only 0.33 eV inside the conduction band).", "Counting from the valence-band top, the study from r²SCAN+rVV10's energies, in the same gap, has (+2/+1) at 0.14 eV; (+1/0) at 0.31 eV.", "At a charge of +1, with four unpaired electrons and 91% of the atoms' spin on one Mn, it has 4 P at 2.51 to 2.72 Å, where Ca had 4 P at 2.83 to 2.99 Å. At a charge of 0, with five unpaired electrons and 98% of the atoms' spin on one Mn, it has 4 P at 2.58 to 2.90 Å, where Ca had 4 P at 2.83 to 2.99 Å.", "In HSE06 some of the charge is in a band at a charge of +5, so that state is left out."]}, "run_times": {"this_property": ["Our DFT code, r²SCAN single point, 2 runs (5 atoms): 5 s (75 k-points) and 7 s (320 k-points) on 4 vCPUs (AMD EPYC).", "Our DFT code, r²SCAN single point with band energies, 2 runs (5 atoms, 75 k-points): 5 s (bands at 21 k-points) and 9 s (bands at 68 k-points) on 4 vCPUs (AMD EPYC).", "Our DFT code, HSE06 single point with band energies (5 atoms, 75 k-points, bands at 4 k-points): 29 s on 16 vCPUs (AMD EPYC).", "Our DFT code, r²SCAN single point with band energies (5 atoms, 144 k-points, bands at 4 k-points): 7 s on 4 vCPUs (AMD EPYC).", "Our DFT code, r²SCAN DFPT Γ-point phonons, permittivity and Born charges with their ground state (5 atoms, 144 k-points, further k-points of its own for the field's response): 12 s on 16 vCPUs (AMD EPYC).", "pydefect, finite-size charge corrections, 44 runs: 2 to 3 s each on 4 vCPUs (AMD EPYC), summing to 1.8 min.", "Its runs, timed or not, include those on the perfect crystal, and the semilocal search for the defect's structures."]}}